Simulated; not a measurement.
{"formula": "Ca5Bi2Sb2", "space_group": "Cmce", "property": "relaxed structure and formation energy", "method": {"name": "r²SCAN+rVV10", "program": "our DFT code"}, "notes": ["A learned potential took the relaxation's first steps, and DFT finished it. No distortion of lower symmetry was looked for, except any that an order of spins or orbitals brings, so the crystal may be unstable against one.", "The values with spin–orbit coupling rest on a further run, with no atom moved. All the others leave it out. In our tests on six compounds, our DFT code and VASP differed by 0.01 eV per atom on average in the coupling's effect on the formation energy.", "The hull is built from a list of measured and predicted phases of these elements, in the same method. Most of those were relaxed by a learned potential and then loosely by DFT, which in a few left the potential's cell as it was.", "Without spin–orbit coupling, which lowers free atoms of Tl, Pb, Bi and Po, the cohesive energy is too high.", "A label such as Ca1 counts that element's sites, in the structure's order.", "The formation energy is relative to fcc Ca, rhombohedral Bi and rhombohedral Sb.", "Our list of phases has no other structure of this formula, so none was compared."], "values": {"formation_energy_eV_per_atom": -1.095, "energy_above_hull_meV_per_atom": 13, "cohesive_energy_eV_per_atom": 3.51, "band_gap_eV": 0.0, "states_at_fermi_level_per_eV_per_atom": null, "unenhanced_sommerfeld_coefficient_mJ_per_K2_per_mol_of_atoms": null, "density_g_per_cm3": 5.13, "volume_Å3_per_atom": 31.01, "magnetic_order": "none", "formation_energy_with_spin_orbit_eV_per_atom": -1.085, "band_gap_with_spin_orbit_eV": 0.0, "states_at_fermi_level_with_spin_orbit_per_eV_per_atom": null, "dimensions_of_bonding": 3, "is_polar": false, "nearest_neighbours_Å": {"Sb–Sb": 2.9, "Ca–Bi": 3.21}, "neighbours": {"Ca1": "2 Bi at 3.26 Å, 4 Sb at 3.28 Å and 8 Ca (4 at 3.86 and 4 at 3.88 Å)", "Ca2": "3 Bi (2 at 3.21 and 1 at 3.23 Å), 3 Sb (1 at 3.37, 1 at 3.38 and 1 at 3.39 Å) and 4 Ca at 3.74 to 3.91 Å", "Bi": "7 Ca (4 at 3.21, 2 at 3.23 and 1 at 3.26 Å)", "Sb": "1 Sb at 2.90 Å and 8 Ca at 3.28 to 3.39 Å"}, "lowest_mixture_of_other_formulas": [{"formula": "Ca4Sb3", "space_group": "Pbam", "share_of_atoms": 0.518, "formation_energy_eV_per_atom": -1.21, "structure_is_by_analogy": true}, {"formula": "Ca11Bi10", "space_group": "I4/mmm", "share_of_atoms": 0.259, "formation_energy_eV_per_atom": -0.98, "structure_is_from": "the Materials Project"}, {"formula": "Ca5Bi4", "space_group": "Cmce", "share_of_atoms": 0.222, "formation_energy_eV_per_atom": -1.022, "structure_is_from": "our own calculations"}], "energy_above_that_mixture_meV_per_atom": 13}, "structure": {"cell": {"a": 16.3, "b": 8.271, "c": 8.281}, "sites": [["Ca", "4a", 0, 0, 0], ["Ca", "16g", 0.1436, 0.1679, 0.334], ["Bi", "8d", 0.2003, 0, 0], ["Sb", "8f", 0, 0.1235, 0.6239]], "relaxed_in": "r²SCAN+rVV10", "before_relaxation": {"source": "a calculated one from the Alexandria database", "space_group": "Cmce", "cell": {"a": 16.409, "b": 8.358, "c": 8.354}, "sites": [["Ca", "4a", 0, 0, 0], ["Ca", "16g", 0.1415, 0.1678, 0.333], ["Bi", "8d", 0.2024, 0, 0], ["Sb", "8f", 0, 0.126, 0.6263]]}}, "notes_on_the_results": {"notes": ["The relaxed crystal is itself among the listed phases, one from Alexandria.", "No moments survive from a start with parallel spins.", "It has no gap, as the valence and conduction bands overlap, by at least 0.18 eV.", "With spin–orbit coupling it has no gap, as the valence and conduction bands overlap by at least 0.23 eV. Without it there is none, as they overlap by at least 0.18 eV. The two overlaps come from different k-points, so a change in them needn't all be the coupling's.", "No value is given for the states at the Fermi level or the Sommerfeld coefficient, since the states vary too steeply with energy there for an average to describe them."], "on_the_method": {"known_error": "On compounds with a large volume per atom in our tests, it missed measured formation enthalpies by 0.06 eV per atom and volumes by 1.7% on average. Its competing phases and elements may have used any of our builds. Put on one zero, their energies agreed within 0.13 meV per atom in nine of ten, but about one magnetic run in fifty ended in another state."}}, "run_times": {"relaxation_and_ground_state": ["The learned potential PET-MAD, first guess at the structure, which DFT may not use (18 atoms): 10 s on 4 vCPUs (Intel Xeon).", "Our DFT code, r²SCAN+rVV10 single point, 4 runs (18 atoms): from 4 s (72 k-points, light settings) to 16 s (180 k-points) on 16 vCPUs (AMD EPYC), summing to 44 s.", "Our DFT code, r²SCAN+rVV10 relaxation (18 atoms, 90 k-points, 5 steps): 23 s on 16 vCPUs (AMD EPYC).", "Our DFT code, r²SCAN+rVV10 single point with band energies, 3 runs (18 atoms, 90 k-points): from 12 s (bands at 7 k-points) to 29 s (bands at 84 k-points) on 16 vCPUs (AMD EPYC), summing to 56 s.", "Our DFT code, r²SCAN+rVV10 single point with density of states (18 atoms, 36 k-points, 288-point k-mesh for the density of states): 14 s on 16 vCPUs (AMD EPYC).", "Our DFT code, r²SCAN+rVV10+SOC single point with density of states (18 atoms, 36 k-points, 288-point k-mesh for the density of states): 58 s on 16 vCPUs (AMD EPYC).", "Our DFT code, r²SCAN+rVV10+SOC single point with band energies (18 atoms, 36 k-points, bands at 13 k-points): 26 s on 16 vCPUs (AMD EPYC).", "Together these used 60 vCPU-minutes."]}}